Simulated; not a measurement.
{"formula": "RbAgPuSe3", "space_group": "Cmcm", "property": "band gap", "method": {"name": "HSE06, without phonons or spin–orbit coupling", "program": "dft", "known_error": "We have no test on such magnets, and in our tests on four magnetic dioxides of actinides HSE06 missed the measured gap by 0.3 eV on average."}, "notes": ["Whether the gap is direct is judged in the zone of the magnetic cell, which is twice as large as the crystal's primitive cell and folds its bands.", "Spin–orbit coupling, which is left out, splits a partly filled f shell, and may change this gap markedly.", "The remaining notes are on the crystal's structure and ground state.", "A partly filled 5f shell has several states in r²SCAN, and a calculation can end in one that is up to 0.1 eV per atom above the lowest, with another gap and another ranking of the magnetic orders.", "r²SCAN puts the filled 5f levels of plutonium too high and the empty ones too low, so the real gap may be much wider than r²SCAN's.", "r²SCAN+rVV10 can choose the wrong magnetic order, or give one to a crystal that really has none."], "caution": "The crystal's structure or ground state is in some doubt; see the notes after the results.", "values": {"band_gap_eV": 0.95, "gap_type": "indirect", "least_direct_gap_eV": 1.16, "band_gap_with_spin_orbit_eV": null}, "structure": {"cell": {"a": 4.249, "b": 14.728, "c": 10.815}, "sites": [["Rb", "4c", 0, 0.2536, 0.25], ["Ag", "4c", 0, 0.5429, 0.25], ["Pu", "4a", 0, 0, 0], ["Se", "4c", 0, 0.9357, 0.25], ["Se", "8f", 0, 0.3738, 0.54]], "relaxed_in": "r²SCAN+rVV10", "starting_structure": "a calculated one from the Open Quantum Materials Database"}, "ground_state": {"method": "r²SCAN+rVV10", "program": "dft", "energy_above_hull_meV_per_atom": 0, "band_gap_eV": 0.24, "band_gap_with_spin_orbit_eV": 0.2, "magnetic_order": "antiferromagnetic"}, "notes_on_the_results": {"notes": ["HSE06 with spin–orbit coupling isn't set up here for magnets. The change that the coupling makes in r²SCAN+rVV10 would leave a gap of 0.91 eV, but what it does to this partly filled shell there needn't hold in HSE06.", "The remaining notes are on the crystal's structure and ground state.", "The ground state's moments on plutonium are the spins alone, without the orbital moments that spin–orbit coupling brings. The real moments on plutonium, and their order, may be quite different, or they may vanish.", "The ground state's band edges weren't searched for again with spin–orbit coupling, so its gap with that may be too wide."]}, "run_times": {"this_property": ["HSE06 single point with band energies, 2 runs (24 atoms, 12 k-points, bands at 6 k-points, spin-polarised): 22 to 26 min each on 32 vCPUs (Intel Xeon).", "PBEsol+U single point, 2 runs (24 atoms, 6 k-points, spin-polarised): 64 s to 2.3 min each on 4 vCPUs (Intel Xeon).", "PBEsol+U search for the lowest filling of the orbitals (24 atoms, 6 k-points, spin-polarised, light settings): 7.1 min on 4 vCPUs (Intel Xeon).", "Together these used 27 vCPU-hours."]}}